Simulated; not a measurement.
{"formula": "SrZrPt", "space_group": "P4/nmm", "property": "relaxed structure and formation energy", "method": {"name": "r²SCAN", "program": "dft", "known_error": "On alloys and other crystals with few anions or none in our tests, it missed measured formation enthalpies by 0.05 eV per atom and volumes by 1.5% on average. Its competing phases and elements may have used any of our builds. Put on one zero, their energies agreed within 0.13 meV per atom in nine of ten, but about one magnetic run in fifty ended in another state."}, "notes": ["A learned potential took the relaxation's first steps, and DFT finished it. No distortion of lower symmetry was looked for, except any that an order of spins or orbitals brings, so the crystal may be unstable against one.", "The values with spin–orbit coupling rest on a further run, with no atom moved. All the others leave it out.", "The hull is built from a list of measured and predicted phases of these elements, in the same method. Most of those were relaxed by a learned potential and then loosely by DFT, which in a few left the potential's cell as it was.", "In our tests the cohesive energies of 22 transition metals missed by 0.4 eV per atom on average, and a compound carries its elements' errors in proportion.", "The states at the Fermi level are averaged over about 0.1 eV.", "Our list of phases has no other structure of this formula, so none was compared."], "values": {"formation_energy_eV_per_atom": -0.785, "energy_above_hull_meV_per_atom": 25, "cohesive_energy_eV_per_atom": 5.17, "band_gap_eV": 0.0, "states_at_fermi_level_per_eV_per_atom": 0.78, "unenhanced_sommerfeld_coefficient_mJ_per_K2_per_mol_of_atoms": 1.83, "density_g_per_cm3": 7.51, "volume_Å3_per_atom": 27.56, "magnetic_order": "none", "formation_energy_with_spin_orbit_eV_per_atom": -0.783, "band_gap_with_spin_orbit_eV": 0.0, "states_at_fermi_level_with_spin_orbit_per_eV_per_atom": 0.86, "dimensions_of_bonding": 3, "is_polar": false, "nearest_neighbours_Å": {"Zr–Pt": 2.7, "Sr–Pt": 3.33}, "neighbours": {"Sr": "5 Pt (1 at 3.33 and 4 at 3.65 Å), 4 Zr at 3.59 Å and 4 Sr at 3.87 Å", "Zr": "4 Pt at 2.70 Å, 4 Zr at 3.37 Å and 4 Sr at 3.59 Å", "Pt": "4 Zr at 2.70 Å and 5 Sr (1 at 3.33 and 4 at 3.65 Å)"}, "lowest_mixture_of_other_formulas": [{"formula": "ZrPt", "space_group": "Cmcm", "share_of_atoms": 0.444, "formation_energy_eV_per_atom": -1.207, "structure_is_from": "the Materials Project"}, {"formula": "Sr6Pt", "space_group": "Pnma", "share_of_atoms": 0.389, "formation_energy_eV_per_atom": -0.349, "structure_is_from": "Alexandria"}, {"formula": "Zr2Pt", "space_group": "I4/mcm", "share_of_atoms": 0.167, "formation_energy_eV_per_atom": -0.825, "structure_is_by_analogy": true}], "energy_above_that_mixture_meV_per_atom": 25}, "structure": {"origin_choice": 2, "cell": {"a": 4.76, "c": 7.298}, "sites": [["Sr", "2c", 0.25, 0.25, 0.3687], ["Zr", "2a", 0.75, 0.25, 0], ["Pt", "2c", 0.25, 0.25, 0.8253]], "relaxed_in": "r²SCAN", "before_relaxation": {"source": "a calculated one from the Alexandria database", "space_group": "P4/nmm", "origin_choice": 2, "cell": {"a": 4.775, "c": 7.316}, "sites": [["Sr", "2c", 0.25, 0.25, 0.3671], ["Zr", "2a", 0.75, 0.25, 0], ["Pt", "2c", 0.25, 0.25, 0.8226]]}}, "notes_on_the_results": {"notes": ["The formation energy is relative to fcc Sr (ferromagnetic in r²SCAN, unlike the real metal; the moments lower that metal by about 8 meV per Sr atom), ω-Zr (lower in r²SCAN than its usual form) and fcc Pt.", "No lower state came from starting with parallel or opposed spins."]}, "run_times": {"relaxation_and_ground_state": ["The learned potential PET-MAD, first guess at the structure, which DFT may not use (6 atoms): 13 s on 4 vCPUs (Intel Xeon).", "r²SCAN single point, 16 runs: from 7 s (6 atoms, 192 k-points, light settings) to 27 s (12 atoms, 128 k-points, spin-polarised, light settings) on 4 vCPUs (AMD EPYC), summing to 3.7 min.", "r²SCAN single point (12 atoms, 128 k-points, spin-polarised, light settings): 16 s on 16 vCPUs (AMD EPYC).", "r²SCAN relaxation (6 atoms, 256 k-points, 6 steps): 22 s on 4 vCPUs (AMD EPYC).", "r²SCAN single point with band energies (6 atoms, 256 k-points, bands at 138 k-points): 12 s on 4 vCPUs (AMD EPYC).", "r²SCAN single point with density of states (6 atoms, 108 k-points, 864-point k-mesh for the density of states): 10 s on 4 vCPUs (AMD EPYC).", "r²SCAN+SOC single point with density of states (6 atoms, 108 k-points, 864-point k-mesh for the density of states): 14 s on 16 vCPUs (AMD EPYC).", "Together these used 27 vCPU-minutes."]}}